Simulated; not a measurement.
{"formula": "ZnO", "space_group": "P3m1", "property": "Bader charges", "method": {"name": "r²SCAN, with Bader's analysis of the density", "program": "our DFT code", "known_error": "In our tests on over 100 crystals, our DFT code's and VASP's mean charges of an element differed by 0.01 e in the median, and by about 0.3 e at most, in perchlorates, where our DFT code's match a calculation with all the electrons."}, "notes": ["A Bader charge is not an oxidation state: in a salt it's usually smaller, and in an alloy it also counts how the atoms share the space.", "Our own script averages the atoms' charges, and gives any maximum of the density on a bond between two like atoms of a non-metal or metalloid to those atoms.", "The remaining notes are on the crystal's structure and ground state.", "The gap of an oxide of Zn, Cd, In or tetravalent Sn in r²SCAN is often half the real one."], "caution": "The crystal's structure or ground state is in some doubt; see the notes after the results.", "structure": {"cell": {"a": 3.225, "c": 13.102}, "sites": [["Zn", "1a", 0, 0, 0], ["Zn", "1a", 0, 0, 0.3995], ["Zn", "1b", "1/3", "2/3", 0.1998], ["Zn", "1b", "1/3", "2/3", 0.5996], ["Zn", "1c", "2/3", "1/3", 0.7998], ["O", "1a", 0, 0, 0.2491], ["O", "1a", 0, 0, 0.8492], ["O", "1b", "1/3", "2/3", 0.0494], ["O", "1b", "1/3", "2/3", 0.4488], ["O", "1c", "2/3", "1/3", 0.649]], "relaxed_in": "r²SCAN", "starting_structure": "a calculated one from the Open Quantum Materials Database"}, "values": {"mean_charges_e": {"Zn": 1.28, "O": -1.28}, "mean_basin_volumes_Å3": {"Zn": 10.5, "O": 13.1}}, "ground_state": {"method": "r²SCAN", "program": "our DFT code", "energy_above_hull_meV_per_atom": 6, "magnetic_order": "none"}, "notes_on_the_results": {"notes": ["The remaining notes are on the crystal's structure and ground state.", "The crystal lies 6 meV per atom above another structure of this formula, a measured one (COD 2300450) in space group P6_3mc."]}, "run_times": {"this_property": ["Our DFT code, r²SCAN single point with Bader charges (10 atoms, 432 k-points): 18 s on 4 vCPUs (AMD EPYC)."]}}